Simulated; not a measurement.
{"formula": "Ti3Cu2O", "space_group": "P4_132", "property": "orbital make-up of the electronic states", "method": {"name": "r²SCAN, with Löwdin's projections of the states", "program": "our DFT code", "known_error": "In our tests on 61 crystals, our DFT code and VASP agreed within 0.05 eV on a centre and 1 point on a share nine times in ten, but another choice of orbitals often changes a share by 10 to 60% of itself, and typically moves a centre by 0.1 eV, or by 0.3 for an early metal's d and 0.7 for a metal's p."}, "notes": ["Our DFT code projects the states on free atoms' orbitals, made orthogonal by Löwdin's method, and our own script averages over energy, so counts and shares are approximate.", "A shell's centre is the mean energy of the middle 80% of its filled states, over all its element's atoms, and its marks are the means around their 10% and 90% points. Its count includes its share of the bonds, so a formally empty shell has one too.", "What a shell has below the lowest energy that is counted, as in the 2s bands of N, O and F, is left out, so its count can be short.", "Energies are from the Fermi level, and states are counted down to −12 eV. A shell may have gaps between its marks, so its centre is a mean and needn't be a level. Weight in a distant band can pull a mark far out, and the centre too.", "Densities of states are of both spins, and are converged to about 5%, except beside narrow peaks and in dips. Those at the Fermi level are averaged over about 0.1 eV, so beside a steep edge they take in its tail.", "The rest of the states lies in shells that aren't named, such as most elements' outer s, or in no orbital, as between the atoms. Most metals' empty p shells aren't projected on, so their neighbours' counts and shares take in part of that weight.", "The remaining notes are on the crystal's structure and ground state.", "r²SCAN binds monovalent Cu in oxides too weakly against divalent Cu and the metal, by about 0.1 eV for each Cu atom in our test against measurement. So it makes Cu₂O unstable against CuO and Cu, though the real one is stable."], "caution": "The crystal's structure or ground state is in some doubt; see the notes after the results.", "values": {"filled_shells": {"Ti 3d": {"electrons_per_atom": 2.9, "centre_eV": -1.73, "lower_mark_eV": -6.0, "upper_mark_eV": -0.3}, "Cu 3d": {"electrons_per_atom": 9.7, "centre_eV": -3.33, "lower_mark_eV": -4.1, "upper_mark_eV": -2.2}, "O 2p": {"electrons_per_atom": 4.9, "centre_eV": -7.37, "lower_mark_eV": -8.2, "upper_mark_eV": -6.0}}, "states_at_the_fermi_level_per_eV_per_atom": 0.67, "mean_states_per_eV_per_atom_in_ranges_from_the_fermi_level": {"−1.5 to 0 eV": 0.82, "−0.3 to 0 eV": 0.66, "0 to 0.3 eV": 0.78, "0 to 1.5 eV": 0.63}, "shares_at_the_fermi_level_percent": {"Ti 3d": 77, "Cu 3d": 7, "O 2p": 1, "the rest": 15}, "states_at_the_fermi_level_per_eV_per_atom_of_its_element": {"Ti 3d": 1.03, "Cu 3d": 0.15, "O 2p": 0.045}}, "structure": {"cell": {"a": 6.704}, "sites": [["Ti", "12d", 0.125, 0.2056, 0.4556], ["Cu", "8c", 0.0709, 0.0709, 0.0709], ["O", "4a", 0.375, 0.375, 0.375]], "relaxed_in": "r²SCAN", "starting_structure": "a calculated one from the Alexandria database"}, "ground_state": {"method": "r²SCAN", "program": "our DFT code", "energy_above_hull_meV_per_atom": 38, "magnetic_order": "antiferromagnetic", "kind_of_order_is_decided_in_this_method": false}, "notes_on_the_results": {"notes": ["Within 1.5 eV of the Fermi level the density of states, per eV and atom and averaged over about 0.1 eV, is highest (1.03) at −0.60 eV. It stays above half of that from −1.63 to +0.78 eV, which reaches beyond those 1.5 eV. Within 1.5 eV of the Fermi level it is lowest (0.39) at +0.95 eV.", "The remaining notes are on the crystal's structure and ground state.", "The magnetic order is undecided, since the lowest states are too close to rank with confidence. DFT often gives a metal weak moments that the real one lacks, so this one's may not be real.", "In its magnetic order, a distortion shifts atoms by up to 0.01 Å, which is averaged out in the structure that is given."]}, "run_times": {"this_property": ["Our DFT code, r²SCAN single point with density of states (48 atoms, 96 k-points, 490-point k-mesh for the density of states, spin-polarised): 21 min on 16 vCPUs (AMD EPYC)."]}}